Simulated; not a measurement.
{"formula": "CoPt", "space_group": "Pmma", "property": "surface energy and work function", "of": {"face": "(1 0 1)", "termination": "Co, with Pt at 1.07 Å beneath it as cut"}, "method": {"name": "r²SCAN on a slab", "program": "dft", "known_error": "In our r²SCAN tests on four faces of Fe and Ni, work functions were 0.25 to 1.0 eV too low, and Fe's mean surface energy matched measurement; other magnets' are untested."}, "notes": ["The slab was started in the crystal's magnetic order, and no other was tried at the face.", "The surface stress is rough: in our test on one face of a metal, it went from 0.8 to 1.9 N/m with the mesh and the thickness.", "The moments are sizes, for each element's outermost atoms, however deep those lie. Each is within a sphere whose radius is about 0.4 of its atom's shortest bond, so a change in that bond at the face changes the value by that alone.", "The cut breaks 47.1 Co–Pt (2.64 to 2.75 Å), 5.9 Co–Co (2.61 Å) and 5.9 Pt–Pt (2.71 Å) bonds per nm², for the two new faces together.", "The slab is bare and stoichiometric. A learned potential (PET-OMat) chose its cut and starting positions, from which r²SCAN relaxed it. A reconstruction may have been missed, and no other thickness was tried.", "The values leave out spin–orbit coupling.", "The remaining notes are on the crystal's structure and ground state.", "r²SCAN puts the magnetic metals Cr, Fe and Co too low in energy beside many of their compounds, so one that has been made can seem unstable, most of all where that element is among its competing phases.", "r²SCAN can give a metal moments that are too large, or that the real one lacks, and can choose the wrong order."], "structure": {"cell": {"a": 4.288, "b": 2.686, "c": 4.639}, "sites": [["Co", "2e", 0.25, 0, 0.1611], ["Pt", "2f", 0.25, 0.5, 0.6788]], "relaxed_in": "r²SCAN", "starting_structure": "a calculated one from the Open Quantum Materials Database", "slab": {"atoms": 16, "thickness_A": 12.6, "surface_cell": {"a": 2.69, "b": 6.32, "gamma": 90.0}}}, "values": {"surface_energy_J_per_m2": 2.04, "work_function_eV": 4.62, "tensile_surface_stress_averaged_over_directions_N_per_m": 0.9, "outer_atoms_move_out_from_slab_middle_A": {"Co": -0.26}, "moment_within_spheres_of_topmost_atoms_μB": {"Co": 2.21, "Pt": 0.44}, "their_moment_within_spheres_in_the_crystal_μB": {"Co": 2.24, "Pt": 0.45}}, "ground_state": {"method": "r²SCAN", "program": "dft", "energy_above_hull_meV_per_atom": 4, "magnetic_order": "ferromagnetic"}, "run_times": {"this_property": ["The learned potential PET-OMat, first guess at the structure, which DFT may not use (4 atoms): 8 s on 4 vCPUs (AMD EPYC).", "The learned potential PET-OMat, screening and relaxations of candidate slabs, 3 runs (at most 96 atoms): from 20 s (1 face) to 1.9 min (12 faces) on 16 vCPUs, summing to 2.8 min.", "r²SCAN relaxation in a fixed cell, 4 runs (spin-polarised, cell with vacuum): from 15 s (12 atoms, 112 k-points, 4 steps) to 59 s (16 atoms, 84 k-points, 4 steps) on 16 vCPUs, summing to 2.8 min.", "r²SCAN single point, 7 runs (spin-polarised): from 11 s (4 atoms, 4,032 k-points) to 71 s (12 atoms, 273 k-points, cell with vacuum) on 16 vCPUs, summing to 4.8 min.", "Together these used 2.8 vCPU-hours.", "These runs were for 4 cuts of its faces together."]}}